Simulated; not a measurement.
{"formula": "Ta2RhSe6", "space_group": "C2/m", "property": "orbital make-up of the electronic states", "method": {"name": "r²SCAN+rVV10, with Löwdin's projections of the states", "program": "our DFT code", "known_error": "In our tests on 61 crystals, our DFT code and VASP agreed within 0.05 eV on a centre and 1 point on a share nine times in ten, but another choice of orbitals often changes a share by 10 to 60% of itself, and typically moves a centre by 0.1 eV, or by 0.3 for an early metal's d and 0.7 for a metal's p."}, "notes": ["Our DFT code projects the states on free atoms' orbitals, made orthogonal by Löwdin's method, and our own script averages over energy, so counts and shares are approximate.", "A shell's centre is the mean energy of the middle 80% of its filled states, over all its element's atoms, and its marks are the means around their 10% and 90% points. Its count includes its share of the bonds, so a formally empty shell has one too.", "Energies are from the Fermi level, and states are counted down to −12 eV, or −17 for Ta 5d and Se 4p. A shell may have gaps between its marks, so its centre is a mean and needn't be a level. Weight in a distant band can pull a mark far out, and the centre too.", "Densities of states are of both spins, and are converged to about 5%, except beside narrow peaks and in dips. Those at the Fermi level are averaged over about 0.1 eV, so beside a steep edge they take in its tail.", "The rest of the states lies in shells that aren't named, such as most elements' outer s, or in no orbital, as between the atoms. Most metals' empty p shells aren't projected on, so their neighbours' counts and shares take in part of that weight.", "These states are calculated without spin–orbit coupling, which would split Se 4p and Ta 5d."], "values": {"filled_shells": {"Rh 4d": {"electrons_per_atom": 8.0, "centre_eV": -3.86, "lower_mark_eV": -5.9, "upper_mark_eV": -2.0}, "Ta 5d": {"electrons_per_atom": 3.7, "centre_eV": null, "lower_mark_eV": null, "upper_mark_eV": -1.3}, "Se 4p": {"electrons_per_atom": 4.3, "centre_eV": -3.97, "lower_mark_eV": -6.1, "upper_mark_eV": -1.8}}, "states_at_the_fermi_level_per_eV_per_atom": 0.3, "mean_states_per_eV_per_atom_in_ranges_from_the_fermi_level": {"−1.5 to 0 eV": 0.21, "−0.3 to 0 eV": 0.22, "0 to 0.3 eV": 0.38, "0 to 1.5 eV": 0.77}, "shares_at_the_fermi_level_percent": {"Ta 5d": 40, "Se 4p": 34, "Rh 4d": 20, "the rest": 5}, "states_at_the_fermi_level_per_eV_per_atom_of_its_element": {"Rh 4d": 0.54, "Ta 5d": 0.54, "Se 4p": 0.15}}, "structure": {"cell": {"a": 15.996, "b": 3.519, "c": 7.58, "beta": 109.65}, "sites": [["Rh", "2a", 0, 0, 0], ["Ta", "4i", 0.351, 0, 0.6939], ["Se", "4i", 0.1674, 0, 0.0759], ["Se", "4i", 0.1692, 0, 0.5697], ["Se", "4i", 0.4871, 0, 0.2316]], "relaxed_in": "r²SCAN+rVV10", "starting_structure": "a calculated one from the Alexandria database"}, "ground_state": {"method": "r²SCAN+rVV10", "program": "our DFT code", "energy_above_hull_meV_per_atom": 56, "magnetic_order": "none"}, "notes_on_the_results": {"notes": ["Part of Ta 5d lies far down, among the s bands, which pull its lower mark down to −9.9 eV, and can pull its centre too, which comes out at −4.06 eV, so neither is given as a value.", "Within 1.5 eV of the Fermi level the density of states, per eV and atom and averaged over about 0.1 eV, is highest (1.07) at the upper end of that range. Within 1.5 eV of the Fermi level it is lowest (0.10) at −0.65 eV."]}, "run_times": {"this_property": ["Our DFT code, r²SCAN+rVV10 single point with density of states (9 atoms, 500 k-points, 3,249-point k-mesh for the density of states): 73 s on 16 vCPUs (AMD EPYC)."]}}